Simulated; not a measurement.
{"material": "amorphous SiO₂/largely crystalline HfO₂ with an oxide layer of 75% Sr and 25% Nd", "family": "dipole layers between amorphous silica and largely crystalline hafnia", "design": {"dopant": "Nd", "codopant": "Sr", "share": 75}, "added_cations_1e14_per_cm2": {"Nd": 1.81, "Sr": 5.44}, "method": "Learned potentials made this structure. NEP89 quenched the two films, and PET-MAD relaxed them, and then, with every mass set to 25 u, melted the middle of the stack at 5000 K, held it at 3200 K for 4.5 ps, cooled it to 1400 K in 9 ps and then to 100 K, and relaxed it. r²SCAN in our DFT code at 500 eV (PAW, Γ point, dipole correction) then relaxed it for up to 12 steps, towards 0.12 eV/Å. Atoms tagged 0 stayed where the potentials put them, and those tagged 2 moved as one body. The undoped stacks' and crystalline oxides' values were calculated beforehand in our DFT code, with the same PAW files. A threshold shift is the vacuum step of a blank, which is the same stack with a layer of HfO₂, less this stack's. The learned potential is poor for open 4f shells, so it melted La in place of Nd, and only the DFT relaxation tells the two apart. There Nd is trivalent, with its 4f electrons held in the core, so their levels are left out of the gap.", "check_against_measurements": "This method missed its check: for six elements, differences between mean shifts were 0.32 V off, where 0.25 was allowed and predicting no change gives 0.44. That supports a large change's direction, and not its size. The other quantities are unchecked. No measured shift was compared for Nd. Measured with Sr alone, in other stacks: the most negative of five caps of unknown dose (Kirsch et al., Applied Physics Letters, 2008), whose shifts were 0.25 to 0.6 V in size (Sivasubramani et al., VLSI Symposium 2007).", "limits": "There is no silicon channel, gate metal or fixed charge, and the layer was put at the interface by hand. The potentials have no explicit long-range electrostatics. PET-MAD's energies favour large dipoles more than r²SCAN's do, so it probably exaggerates differences between layers. The slab's free faces can set its gap. The melt's height is fixed by an assumed volume for each oxide, which the added thickness mostly repeats.", "note": "This is one small glass. Its step scatters from glass to glass by 0.6 to 1.2 V, depending on the layer, so only the mean of many is a prediction. A state's shares are as our DFT code divides it among the atoms, and another division would give other shares.", "caution": "Some of these results are doubtful; see the notes after them.", "zero_of_the_shifts": "The blank only adds HfO₂ to HfO₂, which should shift nothing, yet its vacuum step lies 0.26 ± 0.05 V from that of the stack with no layer, for an unknown cause. So the zero of these shifts is unsure by about that much, and those from the blank were mostly more negative than the measured ones.", "threshold_shift_of_all_cells_V": {"mean": -0.955, "standard_error": 0.083, "cells": 128, "mean_from_the_stack_with_no_layer": -0.69}, "r2SCAN": {"vacuum_step_hafnia_less_silica_eV": -1.112, "slab_gap_eV": 3.783, "highest_filled_state_shares": {"O": 0.91, "Si": 0.01, "Hf": 0.0, "Nd": 0.05, "Sr": 0.03}, "lowest_empty_state_shares": {"O": 0.42, "Si": 0.0, "Hf": 0.55, "Nd": 0.0, "Sr": 0.02}, "threshold_shift_V": -0.227, "largest_force_left_eV_per_angstrom": 0.093, "dopants": {"Nd": {"effective_coordination_number": 4.62, "oxygen_bond_angstrom": 2.325, "share_of_its_oxygens_on_Si": 0.64, "share_of_its_oxygens_on_Hf": 0.36}, "Sr": {"effective_coordination_number": 5.09, "oxygen_bond_angstrom": 2.53, "share_of_its_oxygens_on_Si": 0.65, "share_of_its_oxygens_on_Hf": 0.39}}, "Si_O_Si_bridges": 42, "oxygens_on_one_Si": 12, "O_O_bonds": 0}, "structure_from_the_learned_potentials": {"cell_angstrom": [10.5, 10.5, 30.0], "elements": "O Si O O O O Si O O O Si O O O Si O O Si O Si O Si O O O Si O Si Si O Si Si O O O O Si O O O O O Si O O O O O Si Si Si Si O O O O O O O O Si O O Si Si Si O O Si O Si O Hf O O O Hf Hf Hf O O O Hf Hf O O O Hf Hf O O Hf O O O O Hf O O Hf Hf Hf O O O O O O Hf O Hf O O O O O Hf O Hf Hf O Hf O Hf O O O O O O Hf O Hf O O O O O Hf Hf O O O O Nd O Sr Sr O Sr Sr O O Nd Sr O O O Sr O O", "tags": "10101111011001011011101010001011110111000010000100101010010000010110110022222221112212211212111112211222112221112121212121212121221122121211121111111111111111111", "positions_angstrom": [[5.953, 0.41, 11.14], [9.276, 6.598, 9.165], [0.148, 1.023, 10.314], [2.996, 5.014, 5.448], [6.427, 9.757, 13.579], [2.236, 0.627, 15.971], [3.264, 9.29, 10.835], [7.376, 7.578, 12.473], [1.563, 6.036, 7.179], [8.909, 6.436, 10.7], [7.705, 8.779, 13.538], [9.256, 2.443, 7.733], [2.486, 1.594, 9.173], [0.433, 9.627, 17.078], [8.118, 1.306, 7.622], [8.266, 1.379, 11.496], [4.121, 3.566, 15.265], [5.619, 5.34, 8.719], [4.586, 0.966, 13.461], [1.756, 1.329, 10.538], [9.57, 6.384, 13.222], [3.418, 9.474, 7.702], [2.544, 7.89, 10.971], [8.483, 7.932, 8.647], [6.612, 4.682, 15.308], [4.455, 5.193, 6.151], [5.246, 6.572, 5.789], [1.819, 4.564, 6.516], [5.323, 10.398, 12.551], [4.248, 5.209, 7.809], [9.809, 1.772, 11.509], [0.839, 3.936, 10.689], [9.017, 9.603, 13.026], [9.906, 3.38, 11.325], [0.328, 7.123, 9.112], [0.846, 9.137, 13.878], [0.664, 0.646, 16.407], [1.262, 5.359, 11.208], [0.644, 3.569, 9.02], [4.739, 2.2, 7.865], [10.146, 8.079, 6.737], [4.772, 8.794, 7.126], [10.31, 10.359, 13.757], [6.522, 4.073, 8.2], [7.016, 1.912, 6.588], [3.622, 9.763, 9.305], [6.17, 6.789, 8.247], [4.431, 9.169, 11.974], [5.922, 2.996, 7.109], [5.887, 7.631, 6.874], [6.945, 1.534, 10.593], [8.675, 8.676, 7.221], [0.022, 1.184, 12.839], [8.685, 10.321, 7.27], [1.882, 2.78, 11.263], [0.257, 4.085, 6.412], [2.465, 3.141, 7.037], [1.65, 2.403, 20.672], [2.119, 8.528, 7.555], [7.323, 1.287, 9.036], [10.026, 3.853, 7.866], [3.101, 0.407, 6.969], [5.366, 3.873, 5.849], [6.031, 4.387, 11.604], [0.922, 7.451, 7.618], [8.327, 6.264, 12.236], [6.242, 2.95, 10.925], [9.201, 5.213, 8.266], [5.138, 4.688, 14.637], [5.451, 5.305, 10.346], [3.167, 1.871, 7.717], [7.318, 8.254, 6.383], [9.669, 2.388, 23.022], [8.314, 9.392, 24.483], [3.064, 5.888, 24.493], [8.314, 5.887, 24.484], [9.682, 5.887, 23.016], [7.013, 4.135, 24.122], [9.682, 9.389, 23.014], [9.348, 5.869, 20.754], [6.071, 2.046, 17.256], [6.912, 9.593, 20.008], [1.767, 7.637, 24.123], [7.019, 7.638, 24.114], [1.585, 5.878, 20.582], [8.256, 0.652, 22.532], [5.864, 2.39, 24.551], [0.242, 2.355, 19.163], [7.998, 7.677, 20.326], [3.006, 4.13, 22.541], [1.38, 4.122, 18.785], [1.76, 0.64, 24.13], [9.317, 3.983, 18.902], [4.15, 9.318, 20.775], [6.645, 4.335, 18.801], [7.986, 8.2, 15.002], [5.203, 9.215, 18.898], [0.612, 2.388, 24.552], [5.535, 4.136, 22.738], [5.362, 2.557, 19.01], [2.707, 4.138, 20.416], [4.43, 5.888, 23.02], [0.286, 4.135, 22.739], [5.874, 5.893, 24.542], [1.364, 7.622, 18.715], [9.411, 2.402, 20.904], [3.018, 7.64, 22.538], [5.534, 0.642, 22.738], [4.418, 2.389, 23.029], [1.618, 9.344, 20.641], [2.859, 0.646, 20.416], [4.117, 5.871, 20.925], [5.875, 9.386, 24.544], [4.934, 9.309, 16.921], [5.545, 7.64, 22.726], [1.473, 0.632, 18.944], [7.013, 0.641, 24.121], [6.924, 2.252, 20.257], [4.429, 9.39, 23.022], [0.211, 9.388, 19.129], [3.056, 2.391, 24.511], [2.665, 7.603, 20.407], [8.257, 4.129, 22.534], [8.032, 4.151, 20.412], [0.623, 5.892, 24.546], [9.341, 7.695, 18.875], [3.063, 9.391, 24.494], [4.159, 2.443, 20.849], [0.286, 0.642, 22.739], [3.005, 0.652, 22.543], [5.4, 5.873, 19.383], [6.852, 5.937, 20.766], [1.761, 4.135, 24.129], [8.306, 2.39, 24.502], [4.023, 7.473, 18.843], [0.297, 7.639, 22.729], [9.39, 0.646, 18.94], [8.269, 7.64, 22.529], [8.16, 0.64, 20.468], [0.09, 5.886, 18.985], [9.357, 9.361, 20.882], [0.622, 9.385, 24.545], [4.535, 6.188, 14.804], [1.774, 6.527, 15.087], [10.223, 7.27, 15.367], [5.045, 4.467, 12.904], [6.211, 7.246, 16.12], [1.999, 4.425, 16.366], [6.538, 7.46, 18.702], [2.649, 8.527, 16.366], [3.033, 6.223, 12.758], [7.441, 4.933, 12.163], [4.353, 0.679, 18.949], [4.499, 1.218, 15.683], [8.061, 3.462, 16.782], [4.093, 4.227, 18.843], [2.327, 0.051, 11.332], [10.304, 5.634, 17.022], [0.34, 7.938, 11.599], [0.278, 2.112, 17.067], [10.04, 0.553, 15.197]]}, "structure_after_r2SCAN": {"cell_angstrom": [10.5, 10.5, 30.0], "elements": "O Si O O O O Si O O O Si O O O Si O O Si O Si O Si O O O Si O Si Si O Si Si O O O O Si O O O O O Si O O O O O Si Si Si Si O O O O O O O O Si O O Si Si Si O O Si O Si O Hf O O O Hf Hf Hf O O O Hf Hf O O O Hf Hf O O Hf O O O O Hf O O Hf Hf Hf O O O O O O Hf O Hf O O O O O Hf O Hf Hf O Hf O Hf O O O O O O Hf O Hf O O O O O Hf Hf O O O O Nd O Sr Sr O Sr Sr O O Nd Sr O O O Sr O O", "tags": "10101111011001011011101010001011110111000010000100101010010000010110110022222221112212211212111112211222112221112121212121212121221122121211121111111111111111111", "positions_angstrom": [[5.945, 0.225, 11.012], [9.276, 6.598, 9.165], [0.058, 1.058, 10.187], [2.996, 5.014, 5.448], [6.39, 9.626, 13.424], [1.99, 0.503, 15.588], [3.164, 9.238, 10.78], [7.192, 7.37, 12.405], [1.563, 6.036, 7.179], [8.863, 6.363, 10.682], [7.657, 8.648, 13.328], [9.256, 2.443, 7.733], [2.486, 1.594, 9.173], [0.279, 9.343, 16.648], [8.118, 1.306, 7.622], [8.157, 1.422, 11.501], [3.915, 3.419, 15.097], [5.619, 5.34, 8.719], [4.614, 0.944, 13.289], [1.673, 1.283, 10.484], [9.367, 6.178, 13.232], [3.418, 9.474, 7.702], [2.498, 7.812, 10.816], [8.483, 7.932, 8.647], [6.414, 4.595, 15.138], [4.455, 5.193, 6.151], [5.246, 6.572, 5.789], [1.819, 4.564, 6.516], [5.288, 10.302, 12.434], [4.248, 5.209, 7.809], [9.716, 1.744, 11.418], [0.799, 3.872, 10.674], [8.952, 9.402, 12.675], [9.856, 3.356, 11.302], [0.328, 7.123, 9.112], [0.757, 9.034, 13.702], [0.438, 0.42, 16.068], [1.228, 5.292, 11.178], [0.644, 3.569, 9.02], [4.739, 2.2, 7.865], [10.146, 8.079, 6.737], [4.772, 8.794, 7.126], [10.167, 10.194, 13.507], [6.522, 4.073, 8.2], [7.016, 1.912, 6.588], [3.622, 9.763, 9.305], [6.17, 6.789, 8.247], [4.29, 9.108, 11.966], [5.922, 2.996, 7.109], [5.887, 7.631, 6.874], [6.855, 1.452, 10.559], [8.675, 8.676, 7.221], [-0.053, 1.075, 12.697], [8.685, 10.321, 7.27], [1.813, 2.708, 11.268], [0.257, 4.085, 6.412], [2.465, 3.141, 7.037], [1.384, 2.145, 20.238], [2.119, 8.528, 7.555], [7.323, 1.287, 9.036], [10.026, 3.853, 7.866], [3.101, 0.407, 6.969], [5.366, 3.873, 5.849], [5.922, 4.245, 11.53], [0.922, 7.451, 7.618], [8.196, 6.093, 12.173], [6.022, 2.804, 10.847], [9.201, 5.213, 8.266], [4.928, 4.555, 14.525], [5.379, 5.258, 10.329], [3.167, 1.871, 7.717], [7.318, 8.254, 6.383], [9.368, 2.12, 22.562], [8.013, 9.124, 24.022], [2.762, 5.62, 24.032], [8.013, 5.62, 24.024], [9.381, 5.619, 22.555], [6.711, 3.867, 23.661], [9.38, 9.121, 22.553], [9.064, 5.624, 20.302], [5.893, 1.778, 16.881], [6.633, 9.351, 19.532], [1.466, 7.37, 23.662], [6.718, 7.37, 23.653], [1.31, 5.602, 20.16], [7.954, 0.384, 22.072], [5.563, 2.122, 24.09], [-0.028, 2.103, 18.756], [7.72, 7.425, 19.845], [2.704, 3.862, 22.081], [1.122, 3.863, 18.342], [1.458, 0.372, 23.669], [9.054, 3.725, 18.479], [3.87, 9.079, 20.318], [6.382, 4.066, 18.391], [8.007, 8.17, 14.81], [4.922, 8.988, 18.445], [0.31, 2.12, 24.091], [5.233, 3.868, 22.277], [5.123, 2.315, 18.602], [2.447, 3.876, 19.958], [4.128, 5.62, 22.559], [-0.015, 3.868, 22.279], [5.573, 5.625, 24.082], [1.067, 7.324, 18.3], [9.136, 2.126, 20.454], [2.717, 7.372, 22.078], [5.232, 0.374, 22.277], [4.116, 2.122, 22.568], [1.344, 9.08, 20.189], [2.585, 0.392, 19.957], [3.838, 5.619, 20.458], [5.574, 9.119, 24.083], [4.741, 9.153, 16.46], [5.243, 7.372, 22.265], [1.19, 0.379, 18.502], [6.711, 0.373, 23.661], [6.656, 1.991, 19.85], [4.128, 9.122, 22.561], [-0.047, 9.111, 18.69], [2.754, 2.123, 24.05], [2.393, 7.337, 19.944], [7.955, 3.861, 22.073], [7.746, 3.896, 19.965], [0.321, 5.624, 24.086], [9.053, 7.43, 18.377], [2.762, 9.123, 24.033], [3.889, 2.173, 20.403], [-0.016, 0.374, 22.278], [2.703, 0.384, 22.083], [5.125, 5.622, 18.916], [6.566, 5.695, 20.305], [1.46, 3.867, 23.668], [8.005, 2.122, 24.041], [3.758, 7.251, 18.388], [-0.005, 7.371, 22.269], [9.126, 0.369, 18.482], [7.968, 7.372, 22.068], [7.891, 0.373, 20.005], [-0.162, 5.597, 18.592], [9.075, 9.085, 20.419], [0.32, 9.118, 24.085], [4.315, 6.064, 14.669], [1.541, 6.372, 14.565], [10.059, 7.152, 15.28], [4.923, 4.35, 12.801], [6.154, 7.138, 15.769], [1.618, 4.176, 15.813], [6.268, 7.221, 18.252], [2.573, 8.339, 15.572], [3.129, 6.087, 12.447], [7.368, 4.728, 12.038], [4.06, 0.45, 18.472], [4.234, 1.071, 15.459], [7.897, 3.161, 16.342], [3.842, 3.961, 18.413], [2.185, -0.032, 11.258], [10.054, 5.349, 16.608], [0.367, 7.585, 11.709], [0.003, 1.892, 16.683], [9.73, 0.31, 14.93]]}, "notes_on_the_results": {"known_limit": "Where our DFT code holds a lanthanide's 4f shell in the core, it uses pslibrary's PAW files with an added f projector. That projector was set by agreement with VASP, so a repeat in VASP isn't wholly independent. "}, "run_times": ["melt and quench of 2 cells with the learned potential PET-MAD, 64 runs (161 atoms): 1,930 to 5,712 s each on 4 vCPUs (AMD EPYC, Intel Xeon).", "r²SCAN relaxation in our DFT code, 128 runs (161 atoms): 146 to 1,354 s each on 16 vCPUs (AMD EPYC, Intel Xeon).", "HSE06 single point in our DFT code, 4 runs (161 atoms): 535 to 1,103 s each on 16 vCPUs (AMD EPYC, Intel Xeon)."]}